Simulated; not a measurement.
{"formula": "Li2NiP2S6", "space_group": "P312", "property": "orbital make-up of the electronic states", "method": {"name": "r²SCAN, with Löwdin's projections of the states", "program": "our DFT code", "known_error": "In our tests on 61 crystals, our DFT code and VASP agreed within 0.05 eV on a centre and 1 point on a share nine times in ten, but another choice of orbitals often changes a share by 10 to 60% of itself, and typically moves a centre by 0.1 eV, or by 0.3 for an early metal's d and 0.7 for a metal's p."}, "notes": ["Our DFT code projects the states on free atoms' orbitals, made orthogonal by Löwdin's method, and our own script averages over energy, so counts and shares are approximate.", "A shell's centre is the mean energy of the middle 80% of its filled states, over all its element's atoms, and its marks are the means around their 10% and 90% points. Its count includes its share of the bonds, so a formally empty shell has one too.", "Energies are from the valence-band top, and states are counted down to −12 eV, or −17 for P 3p and S 3p. A shell may have gaps between its marks, so its centre is a mean and needn't be a level. Weight in a distant band can pull a mark far out, and the centre too.", "The shares of the highest filled and the lowest empty state are means over any states that are degenerate with them. Those within 0.3 eV can differ, since a flatter band nearby can outweigh that state.", "The rest of the states lies in shells that aren't named, such as most elements' outer s, or in no orbital, as between the atoms. Most metals' empty p shells aren't projected on, so their neighbours' counts and shares take in part of that weight.", "The remaining notes are on the crystal's structure and ground state.", "r²SCAN can choose the wrong magnetic order, or give one to a crystal that really has none."], "caution": "The crystal's structure or ground state is in some doubt; see the notes after the results.", "values": {"filled_shells": {"Ni 3d": {"electrons_per_atom": 8.5, "centre_eV": -2.23, "lower_mark_eV": -4.1, "upper_mark_eV": -0.9}, "P 3p": {"electrons_per_atom": 2.9, "centre_eV": null, "lower_mark_eV": null, "upper_mark_eV": -2.7}, "S 3p": {"electrons_per_atom": 4.7, "centre_eV": -2.84, "lower_mark_eV": -6.3, "upper_mark_eV": -0.8}}, "shares_within_0.3_eV_of_the_valence_band_top_percent": {"S 3p": 79, "Ni 3d": 16, "P 3p": 2, "the rest": 3}, "shares_within_0.3_eV_of_the_conduction_band_bottom_percent": {"Ni 3d": 65, "S 3p": 25, "P 3p": 5, "the rest": 6}, "shares_of_the_highest_filled_state_percent": {"S 3p": 85, "Ni 3d": 11, "P 3p": 2, "the rest": 2}, "shares_of_the_lowest_empty_state_percent": {"Ni 3d": 61, "S 3p": 22, "P 3p": 11, "the rest": 6}}, "structure": {"cell": {"a": 5.959, "c": 6.72}, "sites": [["Li", "1a", 0, 0, 0], ["Li", "1d", "1/3", "2/3", 0.5], ["Ni", "1b", 0, 0, 0.5], ["P", "2i", "2/3", "1/3", 0.3359], ["S", "6l", 0.3269, 0.0089, 0.2671]], "relaxed_in": "r²SCAN", "starting_structure": "a calculated one from the Alexandria database"}, "ground_state": {"method": "r²SCAN", "program": "our DFT code", "energy_above_hull_meV_per_atom": 7, "magnetic_order": "antiferromagnetic"}, "notes_on_the_results": {"notes": ["Part of P 3p lies far down, among the s bands, which pull its lower mark down to −13.5 eV, and can pull its centre too, which comes out at −7.45 eV, so neither is given as a value.", "The remaining notes are on the crystal's structure and ground state.", "Without a U, the gap in r²SCAN of a compound with moments on an open d shell can be several times too narrow."]}, "run_times": {"this_property": ["Our DFT code, r²SCAN single point with density of states (22 atoms, 75 k-points, 605-point k-mesh for the density of states, spin-polarised): 76 s on 16 vCPUs (Intel Xeon)."]}}